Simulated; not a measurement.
{"formula": "Tl3Sc2SbS6", "space_group": "C2/m", "property": "elastic stiffness", "method": {"name": "r²SCAN, from the stresses under strains of about 1% with the atoms relaxed, at 0 K", "program": "dft", "known_error": "In our tests of r²SCAN on semiconductors and insulators without moments, the bulk modulus was typically 6% from the measured one (167 crystals), and the shear modulus 4%, mostly too high (57)."}, "notes": ["The constants are the independent ones, in Voigt's notation, with x along a and y in the plane of a and b.", "The first three moduli are a polycrystal's, as Hill's means of Reuss's and Voigt's bounds, and they give the sound speeds and the Debye temperature. The hydrostatic bulk modulus is a single crystal's, in the limit of zero pressure. The minimum conductivity is Cahill's estimate of what vibrations alone would carry in the same solid fully disordered, at high temperature, and isn't the crystal's.", "An elastically stable crystal can still have unstable vibrations.", "The values leave out spin–orbit coupling.", "The remaining notes are on the crystal's structure and ground state.", "With spin–orbit coupling a gap in r²SCAN is usually too narrow, so it needn't be nearer the real one than the gap without."], "caution": "The crystal's structure or ground state is in some doubt; see the notes after the results.", "structure": {"cell": {"a": 6.718, "b": 11.629, "c": 7.763, "beta": 106.75}, "sites": [["Tl", "2a", 0, 0, 0], ["Tl", "4g", 0, 0.3357, 0], ["Sc", "4h", 0, 0.1667, 0.5], ["Sb", "2d", 0, 0.5, 0.5], ["S", "4i", 0.2171, 0, 0.6905], ["S", "8j", 0.2373, 0.3267, 0.6922]], "relaxed_in": "r²SCAN", "starting_structure": "a calculated one from the Alexandria database"}, "values": {"bulk_modulus_GPa": 53.1, "shear_modulus_GPa": 29.7, "young_modulus_GPa": 75.1, "poisson_ratio": 0.26, "elastically_stable": true, "elastic_constants_GPa": {"C11": 99.2, "C12": 27.9, "C13": 33.1, "C22": 99.3, "C23": 33.2, "C33": 91.3, "C44": 28.7, "C55": 28.8, "C66": 35.5, "C15": -11.9, "C25": 12.1, "C35": 0.1, "C46": 12.0}, "density_g_per_cm3": 5.82, "hydrostatic_bulk_modulus_GPa": 53.1, "bulk_modulus_bounds_GPa": [53.1, 53.1], "shear_modulus_bounds_GPa": [27.7, 31.6], "universal_anisotropy_index": 0.7, "bulk_over_shear_modulus": 1.79, "young_moduli_along_x_y_z_GPa": [77.0, 76.9, 74.0], "linear_compressibilities_along_x_y_z_per_TPa": [6.18, 6.18, 6.47], "longitudinal_sound_speed_km_per_s": 3.99, "transverse_sound_speed_km_per_s": 2.26, "mean_sound_speed_km_per_s": 2.51, "debye_temperature_K": 259, "minimum_lattice_thermal_conductivity_W_per_m_K": 0.57}, "ground_state": {"method": "r²SCAN", "program": "dft", "energy_above_hull_meV_per_atom": 15, "magnetic_order": "none"}, "notes_on_the_results": {"notes": ["The remaining notes are on the crystal's structure and ground state.", "Without spin–orbit coupling, a narrow gap in r²SCAN of a compound of Sb, Te, Hg or Tl can be too wide as well as too narrow."]}, "run_times": {"this_property": ["r²SCAN relaxation in a fixed cell for the elastic constants, 9 runs (12 atoms, 63 k-points): from 7 s (3 steps) to 30 s (5 steps) on 16 vCPUs (Intel Xeon), summing to 2.5 min."]}}